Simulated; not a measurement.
{"formula": "Hg2SnSiP4", "space_group": "I-4", "property": "lattice thermal conductivity", "of": {"temperature_K": 300}, "method": {"name": "the phonons' Boltzmann equation with three-phonon, four-phonon and isotope scattering, and wave-like tunnelling between branches, on forces from r²SCAN", "program": "The DFT code, phono3py 4.13 and FourPhonon 1.3, with our own scripts for the force constants", "known_error": "In our test of r²SCAN near 300 K on 44 crystals that are bonded in three dimensions, it lay typically 13% above single crystals' measured values and 50% above polycrystals', and one in ten was off by a factor of 2."}, "notes": ["Sn and Si are ordered here on sites with like surroundings, over which a real sample may mix them at random. The conductivity is the ordered model's. Scattering by disorder is left out, so the disordered alloy's may be several times lower, above all where it mixes unlike masses.", "The conductivity is a mean over directions, for the perfect lattice as it is at 0 K, whether or not that survives to this temperature.", "The force constants were fitted to the forces in 178 randomly displaced supercells, with Born charges found by perturbation theory with r²SCAN.", "The strongest bonds set the cubic forces' share, which says little of a loosely held atom.", "The carriers' medians are weighted by the heat that each mode carries, and that of the free path needn't be the product of the other two. These medians follow whichever modes still carry the heat, so more scattering can raise them.", "Branches are counted from the lowest at each wavevector.", "The phonons' mesh has 1,210 wavevectors, and a listed mode's share of the heat is that of all its equivalent wavevectors together. The modes nearest Γ also stand for the longer waves that the mesh misses, so their shares, and those of the lowest frequencies, depend on the mesh. The four-phonon rates are sampled at random, so the lifetime and share of a mode that is scattered mostly that way can be far off.", "Tunnelling between branches is in the conductivity, and is left out of the shares of the heat and of the medians.", "The grains' walls are taken to scatter every phonon. The values by axis within one grain have the bulk crystal's tunnelling.", "An element's sites are numbered in the order in which the structure lists them.", "Wavevectors q are in the reciprocal axes of the conventional cell.", "The values leave out spin–orbit coupling."], "caution": "The crystal's structure or ground state is in some doubt; see the notes after the results.", "values": {"conductivity_W_per_m_K": 2.1, "conductivity_by_axis_W_per_m_K": {"a": 2.2, "b": 2.2, "c": 1.7}, "isotopically_pure_conductivity_W_per_m_K": 2.1, "conductivity_in_100_nm_grains_W_per_m_K": 1.1, "conductivity_by_axis_within_one_100_nm_grain_W_per_m_K": {"a": 1.1, "b": 1.1, "c": 0.89}, "frequency_below_which_heat_is_carried_in_100_nm_grains_cm-1": {"50%": 42, "90%": 184}, "percent_of_heat_by_the_lowest_three_branches_in_100_nm_grains": 50, "lattice_thermal_diffusivity_mm2_per_s": 1.3, "isochoric_heat_capacity_MJ_per_m3_K": 1.58, "heat_carriers": {"median_free_path_nm": 100, "median_speed_km_per_s": 2.0, "median_lifetime_ps": 46, "percent_of_heat_capacity_that_carries_half_the_heat": 0.19}, "frequency_below_which_heat_is_carried_cm-1": {"50%": 24, "90%": 101}, "percent_of_heat_by_frequency_cm-1": {"0 to 20": 22, "20 to 40": 50, "40 to 60": 12, "60 to 80": 3, "80 to 100": 3, "100 to 120": 5, "120 to 140": 0, "140 to 160": 0, "160 to 180": 0, "180 to 200": 2, "over 200": 4}, "percent_of_heat_by_branch": {"1": 23, "2": 21, "3": 29, "4": 3, "5": 6, "6": 4, "7 to 24": 14}, "modes_that_carry_the_most_heat": [{"branch": 3, "at": "q = (1/11, 0, 0)", "equivalent_wavevectors": 4, "frequency_cm-1": 22, "speed_km_per_s": 4.0, "lifetime_ps": 150, "percent_of_heat": 15.9}, {"branch": 2, "at": "q = (1/11, 0, 0)", "equivalent_wavevectors": 4, "frequency_cm-1": 15, "speed_km_per_s": 2.6, "lifetime_ps": 140, "percent_of_heat": 5.8}, {"branch": 1, "at": "q = (1/11, 0, 1/5)", "equivalent_wavevectors": 8, "frequency_cm-1": 15, "speed_km_per_s": 1.7, "lifetime_ps": 120, "percent_of_heat": 4.3}, {"branch": 3, "at": "q = (1/11, 0, 1/5)", "equivalent_wavevectors": 8, "frequency_cm-1": 33, "speed_km_per_s": 3.0, "lifetime_ps": 36, "percent_of_heat": 4.0}, {"branch": 3, "at": "q = (0, 0, 1/5)", "equivalent_wavevectors": 2, "frequency_cm-1": 24, "speed_km_per_s": 3.5, "lifetime_ps": 83, "percent_of_heat": 3.9}, {"branch": 3, "at": "q = (1/11, 1/11, 0)", "equivalent_wavevectors": 4, "frequency_cm-1": 32, "speed_km_per_s": 3.5, "lifetime_ps": 52, "percent_of_heat": 3.4}, {"branch": 1, "at": "q = (1/11, 1/11, 0)", "equivalent_wavevectors": 4, "frequency_cm-1": 15, "speed_km_per_s": 1.9, "lifetime_ps": 150, "percent_of_heat": 2.9}, {"branch": 2, "at": "q = (1/11, 1/11, 1/5)", "equivalent_wavevectors": 8, "frequency_cm-1": 20, "speed_km_per_s": 1.8, "lifetime_ps": 75, "percent_of_heat": 2.7}], "heat_capacity_weighted_anharmonic_linewidth_percent_of_frequency": 1.4, "cubic_forces_at_classical_thermal_displacements_percent_of_harmonic": 18, "four_phonon_percent_of_heat_carrying_phonons_scattering": 25, "tunnelling_percent_of_conductivity": 3}, "structure": {"cell": {"a": 5.782, "c": 11.119}, "sites": [["Hg", "2a", 0, 0, 0], ["Hg", "2c", 0, 0.5, 0.25], ["Sn", "2b", 0, 0, 0.5], ["Si", "2d", 0, 0.5, 0.75], ["P", "8g", 0.225, 0.2711, 0.6338]], "relaxed_in": "r²SCAN", "starting_structure": "a calculated one from the Open Quantum Materials Database"}, "ground_state": {"method": "r²SCAN", "program": "dft", "energy_above_hull_meV_per_atom": 16, "magnetic_order": "none"}, "notes_on_the_results": {"notes": ["The conductivity would be 42% higher without four-phonon scattering, and 1% lower in the relaxation-time approximation.", "Our own correction for the longest sound waves, which phono3py's mesh samples poorly, gives 20% of the conductivity.", "Tunnelling isn't calculated again for the mean values without four-phonon scattering, with one isotope of each element and in grains, but is held at 0.06 W/(m K).", "By the fitted force constants, the lowest optical mode at Γ is 39 cm⁻¹, moving the atoms mostly perpendicular to c, with 88% of its kinetic energy on Hg (48% on Hg2 and 40% on Hg1); and the lowest mode of the waves that double the cell, at the zone-boundary point q = (0, 0, 1), is 32 cm⁻¹, moving the atoms mostly perpendicular to c, with 93% of its kinetic energy on Hg (48% on Hg2 and 46% on Hg1). Under 40 cm⁻¹ the fit can be off by tens of cm⁻¹, and can hide a weak instability.", "A separate calculation of its harmonic spectrum, by frozen waves, found no imaginary mode at its own wavevectors.", "The remaining notes are on the crystal's structure and ground state.", "Without spin–orbit coupling, a narrow gap in r²SCAN of a compound of Sb, Te, Hg or Tl can be too wide as well as too narrow."]}, "run_times": {"this_property": ["Drawing of randomly displaced supercells: 2 s on 4 vCPUs (AMD EPYC).", "r²SCAN single point, 100 runs: from 8 s (40 atoms, 9 k-points) to 18 s (40 atoms, 2×2×2 k-mesh) on 16 vCPUs (AMD EPYC), summing to 20 min.", "r²SCAN single point, 82 runs: from 12 s (24 atoms, 9 k-points) to 25 s (40 atoms, 6 k-points) on 4 vCPUs (AMD EPYC), summing to 25 min.", "r²SCAN DFPT permittivity and Born charges with their ground state (8 atoms, 200 k-points, further k-points of its own for the field's response): 11 min on 4 vCPUs (AMD EPYC 7R43).", "phono3py and FourPhonon, phonon Boltzmann transport with three-phonon scattering and randomly sampled four-phonon processes, after a fit of force constants to given forces (8 atoms, 1,210 three-phonon q-points): 2.5 min on 16 vCPUs (AMD EPYC).", "Together these used 8.4 vCPU-hours."]}}